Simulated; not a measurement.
{"material": "amorphous Si₇₃Mg₂₇ oxynitride with 69% N", "family": "silicate glasses and oxynitrides", "design": {"base": "Si", "second": "Mg", "second_percent": 27, "third": null, "third_percent": 0, "fourth": null, "fourth_percent": 0, "nitrogen": 69}, "nominal_atomic_percent": {"Mg": 11.81, "N": 38.82, "O": 17.44, "Si": 31.93}, "method": "One cell of this glass, which learned potentials quenched from the melt and DFT then relaxed. One cell's values scatter about the glass's. Springs kept the hot anions from pairing. So fast a quench leaves more disorder than a real glass has, and the composition may really crystallise or unmix. VASP then calculated the cells in r²SCAN+rVV10 at one k-point, without spin. A cell counts as relaxed if no force is over 0.15 eV/Å. A learned potential proposes how the ions follow a strain or a field, and directions in which it slides are pinned. That can leave one cell's modulus a fifth too high. The moduli are Voigt's averages, an upper bound. Neighbours are counted within 1.32 times the cation's usual distance to its three nearest anions, and their means are over the cations. The mean bond length averages each kind of bond's median. The formation energy is from the elements' crystals and molecules, whose runs had their own cutoff and k-meshes, with no correction. The electrons' responses are plain r²SCAN's. The spectrum is of independent electrons on a finer mesh, with the empty bands raised by HSE06's shift. Tauc's line is fitted where α is 30,000 to 200,000 per cm, and no gap is given where it ends well below the cells' lowest transitions. The index is at 633 nm, from ε∞ in a finite field, with that spectrum's dispersion.", "check_against_measurements": {"summary": "Against measurements on dense films and bulk glasses of oxides and oxynitrides, this method's mean error, and its root-mean-square error in a change, were: density 1% low and 5% (45 cases); Young's modulus 18% low and 21% (29 cases); index 1% high and 3% (34 cases); dielectric constant κ 3% low and 37% (76 cases); Tauc gap 13% low and 23% (31 cases, and 1 with no value). Over amorphous materials of all sorts, they were 1% high and 2% for 50 bond lengths, and 1% high and 13% for 53 coordination numbers. No formation energy or thermal conductivity was compared.", "properties": {"density": {"bar": "met", "least_change_taken_as_resolved": "12%"}, "Young's modulus": {"bar": "missed, with an error in a change of 21% (23% among films), against a bar of 11% and 64% for predicting no change", "least_change_taken_as_resolved": "26%"}, "refractive index": {"bar": "missed, with an error in a change of 4.1% among films, against a bar of 3.5% and 19% for predicting no change", "least_change_taken_as_resolved": "7%"}, "dielectric constant κ": {"bar": "missed, with an error in a change of 37% (45% among films), against a bar of 15% and 90% for predicting no change", "least_change_taken_as_resolved": "57%"}, "Tauc gap": {"bar": "missed, with an error in a change of 23%, against a bar of 9% and 39% for predicting no change", "least_change_taken_as_resolved": "26%"}, "mean bond length": {"bar": "missed, with an error in a change of 2.7% among films, against a bar of 2% and 22% for predicting no change", "least_change_taken_as_resolved": "4%"}, "mean coordination number": {"bar": "missed, with an error in a change of 13% (15% among films), against a bar of 10% and 69% for predicting no change", "least_change_taken_as_resolved": "17%"}}}, "atoms_in_the_cell": {"Mg": 12, "N": 40, "O": 18, "Si": 33}, "density_g_per_cm3": 2.863, "youngs_modulus_gpa": 177.369, "mean_coordination": 4.133, "mean_bond_length_angstrom": 1.83, "formation_energy_ev_per_atom": -1.643, "bulk_modulus_gpa": 116.213, "shear_modulus_gpa": 71.197, "failures": [], "structure_from_the_learned_potential": {"cubic_cell_side_angstrom": 10.637, "positions_angstrom": {"Mg": [[8.161, 0.715, 5.92], [4.19, 0.364, 3.074], [2.67, 2.722, 3.4], [2.955, 2.003, 6.538], [0.51, 1.807, 8.397], [8.518, 7.492, 2.299], [1.373, 3.236, 0.415], [1.013, 8.933, 9.962], [3.38, 4.953, 1.775], [9.654, 0.906, 0.205], [6.335, 4.144, 10.234], [1.979, 5.952, 4.856]], "N": [[6.131, 10.161, 2.142], [9.613, 3.64, 2.165], [5.458, 9.234, 7.529], [8.662, 6.167, 0.797], [5.745, 5.561, 4.67], [6.494, 7.351, 2.627], [1.371, 1.007, 10.589], [0.904, 3.384, 7.082], [6.899, 6.987, 6.902], [7.851, 7.926, 9.233], [1.645, 2.024, 4.922], [4.568, 2.531, 2.673], [9.047, 1.909, 9.051], [8.087, 5.1, 8.889], [5.267, 8.342, 4.966], [6.818, 1.56, 7.323], [10.575, 8.198, 8.302], [3.563, 3.499, 0.216], [8.198, 9.932, 7.777], [8.373, 10.424, 4.024], [5.323, 3.583, 8.668], [5.17, 8.84, 10.355], [8.489, 6.097, 3.882], [3.901, 7.195, 8.99], [0.161, 4.56, 4.618], [0.496, 9.987, 4.439], [5.706, 0.262, 4.704], [0.161, 4.071, 9.534], [1.703, 4.047, 2.219], [2.915, 9.838, 8.826], [1.828, 9.137, 1.163], [3.655, 6.831, 1.209], [4.272, 0.712, 0.248], [1.502, 6.107, 7.445], [0.059, 7.261, 5.374], [4.152, 5.991, 6.476], [2.975, 1.966, 8.588], [1.903, 7.416, 3.424], [1.071, 0.347, 7.042], [6.857, 4.537, 2.296]], "O": [[10.014, 8.525, 2.911], [3.209, 4.476, 4.429], [2.811, 4.642, 8.635], [8.201, 3.604, 0.168], [6.994, 4.195, 6.63], [9.939, 1.757, 5.551], [9.221, 5.494, 6.556], [4.724, 3.166, 6.099], [7.211, 1.941, 3.155], [2.076, 8.429, 6.626], [6.083, 2.563, 0.785], [3.987, 8.991, 2.773], [2.404, 0.887, 2.519], [6.932, 0.323, 10.062], [10.422, 0.353, 1.998], [9.77, 9.745, 10.177], [3.58, 10.5, 6.205], [6.074, 6.18, 10.382]], "Si": [[2.767, 8.039, 2.078], [9.64, 5.885, 5.032], [0.618, 8.267, 4.063], [3.774, 3.333, 9.166], [9.113, 3.663, 9.434], [7.65, 0.86, 8.61], [3.201, 6.137, 7.879], [6.02, 3.025, 7.258], [8.465, 4.608, 1.492], [5.721, 10.317, 0.404], [5.547, 6.868, 5.798], [7.776, 6.425, 10.042], [0.264, 4.188, 2.924], [5.09, 9.821, 5.85], [4.448, 2.272, 0.959], [0.682, 0.698, 5.438], [6.901, 0.355, 3.478], [0.691, 7.549, 6.994], [1.456, 0.117, 1.477], [7.756, 5.479, 7.252], [0.437, 3.093, 5.54], [7.031, 8.499, 7.814], [6.223, 2.968, 2.422], [1.061, 4.591, 8.18], [9.214, 8.964, 8.879], [4.485, 4.654, 5.372], [4.357, 8.863, 8.831], [5.539, 8.565, 3.179], [6.86, 5.868, 3.422], [4.721, 7.163, 10.595], [2.336, 9.936, 7.183], [2.905, 0.73, 9.747], [9.827, 10.148, 3.313]]}}, "structure_relaxed_by_dft": {"cubic_cell_side_angstrom": 10.622, "positions_angstrom": {"Mg": [[8.18, 0.719, 5.92], [4.165, 0.363, 3.064], [2.663, 2.734, 3.412], [3.098, 1.92, 6.486], [0.508, 1.772, 8.389], [8.512, 7.481, 2.302], [1.371, 3.221, 0.423], [1.04, 8.952, 9.928], [3.361, 4.945, 1.753], [9.578, 0.924, 0.221], [6.34, 4.133, 10.195], [1.949, 5.928, 4.802]], "N": [[6.125, 10.14, 2.133], [9.562, 3.592, 2.213], [5.454, 9.226, 7.521], [8.654, 6.136, 0.817], [5.742, 5.563, 4.668], [6.483, 7.342, 2.615], [1.38, 1.015, 10.555], [0.736, 3.397, 7.132], [6.878, 6.975, 6.917], [7.853, 7.915, 9.235], [1.678, 2.046, 4.981], [4.551, 2.524, 2.667], [9.037, 1.915, 9.031], [8.076, 5.086, 8.888], [5.266, 8.33, 4.96], [6.802, 1.548, 7.303], [10.578, 8.206, 8.298], [3.54, 3.483, 0.194], [8.185, 9.918, 7.775], [8.357, 10.413, 4.032], [5.311, 3.6, 8.626], [5.176, 8.826, 10.335], [8.482, 6.1, 3.884], [3.896, 7.177, 8.983], [0.172, 4.566, 4.619], [0.515, 9.996, 4.412], [5.674, 0.264, 4.684], [0.159, 4.096, 9.59], [1.686, 4.043, 2.221], [2.909, 9.814, 8.814], [1.825, 9.142, 1.151], [3.643, 6.821, 1.203], [4.271, 0.71, 0.233], [1.481, 6.097, 7.455], [0.061, 7.272, 5.363], [4.149, 5.973, 6.479], [2.981, 1.952, 8.536], [1.893, 7.405, 3.402], [1.04, 0.305, 7.042], [6.841, 4.533, 2.304]], "O": [[9.999, 8.533, 2.901], [3.201, 4.473, 4.42], [2.796, 4.616, 8.597], [8.187, 3.583, 0.177], [7.033, 4.18, 6.612], [9.935, 1.751, 5.511], [9.221, 5.537, 6.565], [4.75, 3.158, 6.061], [7.195, 1.935, 3.132], [2.096, 8.391, 6.618], [6.057, 2.572, 0.774], [3.975, 8.981, 2.765], [2.383, 0.913, 2.505], [6.939, 0.332, 10.053], [10.392, 0.376, 1.984], [9.76, 9.757, 10.167], [3.568, 10.48, 6.199], [6.071, 6.164, 10.372]], "Si": [[2.754, 8.034, 2.058], [9.633, 5.891, 5.031], [0.624, 8.273, 4.05], [3.765, 3.323, 9.13], [9.112, 3.662, 9.431], [7.648, 0.864, 8.594], [3.182, 6.125, 7.869], [6.034, 3.031, 7.233], [8.449, 4.577, 1.505], [5.721, 10.303, 0.402], [5.535, 6.862, 5.8], [7.777, 6.413, 10.045], [0.245, 4.165, 2.925], [5.083, 9.804, 5.839], [4.426, 2.268, 0.954], [0.7, 0.704, 5.442], [6.886, 0.356, 3.477], [0.687, 7.537, 6.984], [1.442, 0.131, 1.458], [7.755, 5.482, 7.254], [0.435, 3.103, 5.561], [7.023, 8.488, 7.818], [6.205, 2.97, 2.415], [1.019, 4.594, 8.202], [9.211, 8.958, 8.876], [4.482, 4.659, 5.357], [4.356, 8.843, 8.817], [5.535, 8.561, 3.17], [6.854, 5.866, 3.419], [4.72, 7.154, 10.586], [2.319, 9.902, 7.177], [2.91, 0.729, 9.716], [9.815, 10.157, 3.311]]}}, "run_times": ["melt and quench on the learned potential PET-MAD-S 1.6 (with VASP's single points, to correct its pressure), 6 runs (98 to 103 atoms): 4,610 to 7,007 s each on 4 vCPUs (AMD EPYC).", "r²SCAN+rVV10 relaxation in VASP, 6 runs (98 to 103 atoms): 186 to 627 s each on 16 vCPUs (AMD EPYC, Intel Xeon).", "r²SCAN response to a field in VASP, 4 runs (98 to 103 atoms): 522 to 1,266 s each on 16 vCPUs (AMD EPYC, Intel Xeon).", "r²SCAN+rVV10 force constants in VASP, 4 runs (98 to 103 atoms): 473 to 819 s each on 16 vCPUs (AMD EPYC).", "r²SCAN+rVV10 elastic constants in VASP, 6 runs (98 to 103 atoms): 565 to 1,083 s each on 16 vCPUs (AMD EPYC, Intel Xeon).", "HSE06 levels in VASP, 4 runs (98 to 103 atoms): 98 to 141 s each on 16 vCPUs (AMD EPYC, Intel Xeon).", "r²SCAN optical spectrum in VASP, 4 runs (98 to 103 atoms): 323 to 524 s each on 16 vCPUs (AMD EPYC, Intel Xeon)."]}